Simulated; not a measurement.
{"formula": "V4Cr3", "space_group": "Cm", "property": "relaxed structure and formation energy", "method": {"name": "r²SCAN", "program": "dft", "known_error": "On magnetic metals in our tests, it missed measured formation enthalpies by 0.08 eV per atom and volumes by 2% on average. Its competing phases and elements may have used any of our builds. Put on one zero, their energies agreed within 0.13 meV per atom in nine of ten, but about one magnetic run in fifty ended in another state."}, "notes": ["A learned potential took the relaxation's first steps, and DFT finished it. No distortion of lower symmetry was looked for, except any that an order of spins or orbitals brings, so the crystal may be unstable against one.", "The hull is built from a list of measured and predicted phases of these elements, in the same method. Most of those were relaxed by a learned potential and then loosely by DFT, which in a few left the potential's cell as it was.", "In our tests the cohesive energies of 22 transition metals missed by 0.4 eV per atom on average, and a compound carries its elements' errors in proportion.", "The states at the Fermi level are averaged over about 0.1 eV.", "A label such as V1 counts that element's sites, in the structure's order.", "The formation energy is relative to bcc V and antiferromagnetic bcc Cr.", "Our list of phases has no other structure of this formula, so none was compared.", "r²SCAN puts the magnetic metals Cr, Fe and Co too low in energy beside many of their compounds, so one that has been made can seem unstable, most of all where that element is among its competing phases. In our tests, the formation energies of CoSb, Co₂P, Zr₂Co, HfCo₂, FeGe, FeSi and Cr₃Si lay about 0.1 to 0.2 eV per atom above measured ones, but those of Pt's alloys with Cr or Fe (CrPt₃, FePt, FePt₃ and Fe₃Pt) lay about as far below.", "r²SCAN can give a metal moments that are too large, or that the real one lacks, and can choose the wrong order."], "values": {"formation_energy_eV_per_atom": 0.042, "energy_above_hull_meV_per_atom": 42, "cohesive_energy_eV_per_atom": 4.12, "band_gap_eV": 0.0, "states_at_fermi_level_per_eV_per_atom": 1.06, "unenhanced_sommerfeld_coefficient_mJ_per_K2_per_mol_of_atoms": 2.49, "density_g_per_cm3": 6.73, "volume_Å3_per_atom": 12.68, "magnetic_order": "antiferromagnetic", "kind_of_order_is_decided_in_this_method": true, "net_moment_μB_per_formula_unit": 0.0, "dimensions_of_bonding": 3, "is_polar": true, "nearest_neighbours_Å": {"V–Cr": 2.49, "Cr–Cr": 2.5}, "neighbours": {"V1": "5 Cr (4 at 2.55 and 1 at 2.96 Å) and 9 V at 2.58 to 2.94 Å", "V2": "8 Cr (6 at 2.52 to 2.57 and 2 at 2.88 to 2.96 Å) and 6 V at 2.58 to 2.94 Å", "V3": "6 Cr (4 at 2.52 to 2.54 and 2 at 2.93 to 3.01 Å) and 8 V at 2.56 to 2.93 Å", "V4": "5 Cr (2 at 2.49, 1 at 2.91 and 2 at 3.00 Å) and 9 V (6 at 2.56 to 2.58 and 3 at 2.89 to 2.93 Å)", "Cr1": "9 V (6 at 2.49 to 2.55 and 3 at 2.96 to 3.01 Å) and 5 Cr (2 at 2.53, 1 at 2.92 and 2 at 2.93 Å)", "Cr2": "6 Cr (2 at 2.50 and 4 at 2.92 to 2.99 Å) and 8 V (6 at 2.52 to 2.55 and 2 at 2.93 to 3.00 Å)", "Cr3": "7 Cr (4 at 2.50 to 2.53 and 3 at 2.93 to 2.99 Å) and 7 V (4 at 2.54 to 2.57 and 3 at 2.88 to 2.96 Å)"}, "lowest_mixture_of_other_formulas": [{"formula": "V", "share_of_atoms": 0.571}, {"formula": "Cr", "share_of_atoms": 0.429}], "energy_above_that_mixture_meV_per_atom": 42}, "structure": {"cell": {"a": 9.279, "b": 2.93, "c": 6.598, "beta": 98.26}, "sites": [["V", "2a", 0, 0, 0], ["V", "2a", 0.1389, 0, 0.4288], ["V", "2a", 0.28, 0, 0.848], ["V", "2a", 0.7199, 0, 0.1436], ["Cr", "2a", 0.4273, 0, 0.2858], ["Cr", "2a", 0.5672, 0, 0.7114], ["Cr", "2a", 0.8582, 0, 0.5683]], "relaxed_in": "r²SCAN", "before_relaxation": {"source": "a calculated one from the Alexandria database", "space_group": "Cm", "cell": {"a": 9.284, "b": 2.914, "c": 6.556, "beta": 98.05}, "sites": [["V", "2a", 0, 0, 0], ["V", "2a", 0.1386, 0, 0.433], ["V", "2a", 0.2814, 0, 0.8483], ["V", "2a", 0.719, 0, 0.1466], ["Cr", "2a", 0.4257, 0, 0.2892], ["Cr", "2a", 0.5664, 0, 0.7124], ["Cr", "2a", 0.8594, 0, 0.5703]]}}, "notes_on_the_results": {"notes": ["The relaxed crystal is itself among the listed phases, one from Alexandria."]}, "run_times": {"relaxation_and_ground_state": ["The learned potential PET-OMat, first guess at the structure, which DFT may not use (7 atoms): 10 s on 4 vCPUs (AMD EPYC).", "r²SCAN single point, 2 runs (7 atoms, spin-polarised): 2.3 min (120 k-points) and 2.8 min (108 k-points) on 4 vCPUs (AMD EPYC).", "r²SCAN single point, 2 runs (7 atoms, spin-polarised, light settings): 2.4 min (540 k-points) and 2.8 min (480 k-points) on 16 vCPUs (AMD EPYC).", "r²SCAN relaxation, 9 runs: from 14 s (7 atoms, 480 k-points, 5 steps) to 97 s (14 atoms, 576 k-points, spin-polarised, 5 steps) on 16 vCPUs (AMD EPYC), summing to 5.9 min.", "r²SCAN single point (7 atoms, 540 k-points, light settings): 20 s on 4 vCPUs (AMD EPYC).", "r²SCAN single point, 26 runs: from 13 s (7 atoms, 540 k-points, spin-polarised, light settings) to 93 s (14 atoms, 270 k-points, spin-polarised, light settings) on 16 vCPUs (AMD EPYC), summing to 9.8 min.", "r²SCAN single point with band energies (14 atoms, 576 k-points, bands at 358 k-points, spin-polarised): 1.7 min on 16 vCPUs (AMD EPYC).", "Together these used 6.4 vCPU-hours."]}}